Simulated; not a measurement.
{"formula": "Zr4MoCu3", "space_group": "P4/mmm", "property": "orbital make-up of the electronic states", "method": {"name": "r²SCAN, with Löwdin's projections of the states", "program": "our DFT code", "known_error": "In our tests on 61 crystals, our DFT code and VASP agreed within 0.05 eV on a centre and 1 point on a share nine times in ten, but another choice of orbitals often changes a share by 10 to 60% of itself, and typically moves a centre by 0.1 eV, or by 0.3 for an early metal's d and 0.7 for a metal's p."}, "notes": ["Our DFT code projects the states on free atoms' orbitals, made orthogonal by Löwdin's method, and our own script averages over energy, so counts and shares are approximate.", "A shell's centre is the mean energy of the middle 80% of its filled states, over all its element's atoms, and its marks are the means around their 10% and 90% points. Its count includes its share of the bonds, so a formally empty shell has one too.", "Energies are from the Fermi level, and states are counted down to −12 eV, or −17 for Zr 4d and Mo 4d. A shell may have gaps between its marks, so its centre is a mean and needn't be a level. Weight in a distant band can pull a mark far out, and the centre too.", "Densities of states are of both spins, and are converged to about 5%, except beside narrow peaks and in dips. Those at the Fermi level are averaged over about 0.1 eV, so beside a steep edge they take in its tail.", "The rest of the states lies in shells that aren't named, such as most elements' outer s, or in no orbital, as between the atoms. Most metals' empty p shells aren't projected on, so their neighbours' counts and shares take in part of that weight.", "The remaining notes are on the crystal's structure and ground state.", "r²SCAN can give a metal moments that are too large, or that the real one lacks, and can choose the wrong order."], "values": {"filled_shells": {"Zr 4d": {"electrons_per_atom": 3.2, "centre_eV": -1.9, "lower_mark_eV": -4.1, "upper_mark_eV": -0.3}, "Mo 4d": {"electrons_per_atom": 5.5, "centre_eV": -1.57, "lower_mark_eV": -3.2, "upper_mark_eV": -0.5}, "Cu 3d": {"electrons_per_atom": 9.6, "centre_eV": -3.3, "lower_mark_eV": -3.9, "upper_mark_eV": -2.4}}, "states_at_the_fermi_level_per_eV_per_atom": 0.67, "mean_states_per_eV_per_atom_in_ranges_from_the_fermi_level": {"−1.5 to 0 eV": 0.97, "−0.3 to 0 eV": 0.84, "0 to 0.3 eV": 0.69, "0 to 1.5 eV": 0.68}, "shares_at_the_fermi_level_percent": {"Zr 4d": 57, "Mo 4d": 18, "Cu 3d": 7, "the rest": 18}, "states_at_the_fermi_level_per_eV_per_atom_of_its_element": {"Zr 4d": 0.77, "Mo 4d": 0.98, "Cu 3d": 0.12}}, "structure": {"cell": {"a": 3.312, "c": 12.925}, "sites": [["Zr", "2g", 0, 0, 0.1243], ["Zr", "2g", 0, 0, 0.3758], ["Mo", "1c", 0.5, 0.5, 0], ["Cu", "1d", 0.5, 0.5, 0.5], ["Cu", "2h", 0.5, 0.5, 0.2491]], "relaxed_in": "r²SCAN", "starting_structure": "a calculated one from the Alexandria database"}, "ground_state": {"method": "r²SCAN", "program": "our DFT code", "energy_above_hull_meV_per_atom": 55, "magnetic_order": "antiferromagnetic"}, "notes_on_the_results": {"notes": ["Within 1.5 eV of the Fermi level the density of states, per eV and atom and averaged over about 0.1 eV, is highest (1.09) at −0.55 eV. Within 1.5 eV of the Fermi level it is lowest (0.47) at +1.05 eV."]}, "run_times": {"this_property": ["Our DFT code, r²SCAN single point with density of states (16 atoms, 363 k-points, 1,200-point k-mesh for the density of states, spin-polarised): 90 s on 16 vCPUs (Intel Xeon)."]}}